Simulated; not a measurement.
{"what": "Modifying a surface, as before an etch: added O, on bare Si₀.₅Ge₀.₅(100), with buckled dimers (p(2×2))", "coverage": "4 O atoms in the cell, which is 3.3 per nm², or 1/2 for each (1×1) cell of the unreconstructed face", "series": "The coverage changes, through 1, 2, 4, 8, 12, 16 and 24 in the cell.", "method": "Plane-wave PAW DFT in our DFT code, with a smooth cutoff centred on 570 eV, a Γ-centred 3×3 mesh, a dipole correction, and Gaussian smearing of 0.02 eV, extrapolated to zero. Slabs and gases were relaxed in r²SCAN+rVV10. RPBE, rev-vdW-DF2 and HSE06 are single points on the r²SCAN+rVV10 structures and lattice, and of those only rev-vdW-DF2 has dispersion. The cell keeps the untreated lattice, so a modified layer can be strained. Energies have no zero-point, thermal or spin–orbit terms, and none is a barrier. Each slab's energy had a search for lower electronic states, spin-polarised ones included (a lighter one in HSE06). Each gas is the lowest of a few shapes, in each functional's own lowest spin, which needn't be the measured ground state.", "starting_surface": "Ge₂₈H₁₆Si₂₈, over 122.5 Å². The slab was cut from the bulk crystal, with 7 atomic layers and an H-capped back. The lowest 2 layers and their H are held. The alloy is one random arrangement, with each layer half Ge and every dimer Si–Ge, whereas Ge gathers at a real face.", "search": "Basin hopping with short anneals, on the learned potentials PET-MAD-XS and PET-MAD-S (1.6), which have no spin, tried 3,641 structures, with the added atoms on the surface, in its bonds and beneath it. From the lowest, 200 more were tried on another learned potential. The lowest structures at a neighbouring coverage (after a further search) were also tried here, first on a learned potential. The surface's own atoms could move, but none was added or lost. A structure didn't count if a molecule had come off, if two like added atoms had bonded, if one lay among the held atoms, or if it stood over 6 Å above the starting top. In a rebuilt layer Si and Ge could change places, so its mean, and its step from a plain overlayer, can include that gain. DFT calculated 17 of them and relaxed 11, with PET-MAD-S choosing the optimiser's steps. The lowest in this cell needn't be the real surface's form, nor one that it can reach.", "known_errors": "This kind's check against measurements passed for structures, and missed for energies and levels. In r²SCAN+rVV10, 25 bond lengths of adatoms on metals, Si and Ge were off by a mean 1.3% (0.03 Å), and the commonest site was right in all 30 layers, though for I on Ni(100) the lowest structure was a rebuilt one, and not the measured overlayer. It overbound H, O, Cl and I on metals by a mean 12% of the bond to the free atom (0.41 eV in 14 cases, against a mark of 8%), and by 28% in the four with a halogen. On those 14, rev-vdW-DF2 erred by 12% and RPBE by 5%. They take the lowest calculated coverage, which can be below the measured one. In r²SCAN+rVV10, eight changes of a work function, ionisation energy or electron affinity were off by a mean 38% (0.51 eV, against a mark of 25%), and 11 of 12 measured signs were right. The largest error was 87% (2.6 eV), for O on diamond, where the search found a rebuilt layer that the real surface needn't have. No binding energy was checked on a semiconductor. Against nine measured enthalpies of reactions among main-group gases, the bare electronic energies were off by a mean 2% (0.16 eV) in r²SCAN+rVV10, 8% in RPBE, 5% in rev-vdW-DF2 and 2% in HSE06. Against four of tungsten's fluorides, which also lack spin–orbit coupling, r²SCAN+rVV10 overbound by a mean 7% (0.9 eV). Removal energies haven't been checked against measurements, and aren't etch rates. They can jump by several eV between coverages, with how well the hole heals. Of about 1,600 whose remaining atoms another calculation also reached, a fifth were over 10% lower with the rest in its lowest known form. RPBE's removal energies can be far below the others'. In one test each on Si, TiN and HfO₂, relaxing the slabs in RPBE at its own volume raised them by 1, 5 and 19% (up to 0.65 eV), which closed under a fifth of that difference. A second search, twice as hard and from another seed, ended over 0.05 eV a cell above or below the first in 3 of 78 plain overlayers, and in 33 of 76 rebuilt layers. Those 33 differed by a median 3% of the mean reaction energy (0.04 eV), and four by over 10%. On the same structures and one k-point, VASP differed from our DFT code by a mean 0.7% in both 173 reaction energies (0.01 eV) and 100 removal energies (0.03 eV). Lower structures can still have been missed. A rebuilt layer's shift of levels depends on the structure that its search ended in, which all the methods share. In 76 such layers a second search moved it by a mean 22% (0.24 eV) in r²SCAN+rVV10, and by up to 2 eV, with a change of sign. It moved 78 plain overlayers' shifts by a mean 4%, and seven of those by 0.05 to 0.5 eV.", "lowest_structure_in_r²SCAN+rVV10": "Back bonds broken in the cell: 4. Added atoms that lie beneath a neighbour: 2.", "reaction_energies_eV (negative is downhill)": [{"reaction": "1/2 O₂(g) → O(surface)", "mean_from_the_starting_surface": {"r²SCAN+rVV10": -4.0, "RPBE": -3.29, "rev-vdW-DF2": -3.78, "HSE06": -3.81}, "methods_on_its_sign": "they agree", "mean_from_2_to_4_in_the_cell": {"r²SCAN+rVV10": -4.1, "RPBE": -3.4, "rev-vdW-DF2": -3.86, "HSE06": -3.92}}, {"reaction": "O(g) → O(surface)", "mean_from_the_starting_surface": {"r²SCAN+rVV10": -6.83, "RPBE": -6.18, "rev-vdW-DF2": -6.86, "HSE06": -6.52}, "methods_on_its_sign": "they agree"}, {"reaction": "H₂O(g) → O(surface) + H₂(g)", "mean_from_the_starting_surface": {"r²SCAN+rVV10": -1.51, "RPBE": -0.93, "rev-vdW-DF2": -1.36, "HSE06": -1.19}, "methods_on_its_sign": "they agree"}], "taking_off_an_atom": {"about": "The energy to take one atom of the surface into the gas, alone or with ligands from within 5 Å. PET-MAD-S ranked up to 12 unlike atoms that have enough within that reach, mostly with only their own and the nearest others, and DFT relaxed what the easiest of those left behind. That had no further search, so each value is an upper bound on its reaction's energy in this cell. A lone atom was taken from a modified site. Bonds and moves are net changes, since a like atom can drop into the hole. Only these products were tried.", "from_this_surface": [{"leaves_as": "Si(g)", "its_unpaired_electrons_in_r²SCAN+rVV10": 2, "energy_eV": {"r²SCAN+rVV10": 6.83, "RPBE": 5.85, "rev-vdW-DF2": 6.36, "HSE06": 6.71}, "methods_on_the_sign": "they agree", "bonds_cut": {"Ge–Si": 1, "Si–O": 3}, "net_bonds_gained_by_the_rest": {"Ge–O": 2}, "atoms_tried": 4, "largest_move_of_the_rest_Å": 1.56}, {"leaves_as": "SiO(g)", "its_unpaired_electrons_in_r²SCAN+rVV10": 0, "energy_eV": {"r²SCAN+rVV10": 3.73, "RPBE": 2.35, "rev-vdW-DF2": 3.06, "HSE06": 3.51}, "methods_on_the_sign": "they agree", "bonds_cut": {"Si–Si": 1, "Ge–Si": 2, "Si–O": 3}, "net_bonds_gained_by_the_rest": {"Si–Si": 1, "Ge–Si": 2}, "its_ligands": "It had none of its 1 ligand, and took 1 from other atoms.", "atoms_tried": 8, "largest_move_of_the_rest_Å": 2.37}, {"leaves_as": "GeO(g)", "its_unpaired_electrons_in_r²SCAN+rVV10": 0, "energy_eV": {"r²SCAN+rVV10": 4.93, "RPBE": 3.33, "rev-vdW-DF2": 4.04, "HSE06": 4.66}, "methods_on_the_sign": "they agree", "bonds_cut": {"Ge–Ge": 1, "Ge–Si": 2, "Si–O": 2}, "net_bonds_gained_by_the_rest": {"Si–Si": 1, "Ge–Si": 1}, "its_ligands": "It had none of its 1 ligand, and took 1 from other atoms.", "atoms_tried": 10, "largest_move_of_the_rest_Å": 0.87}], "from_the_starting_surface": [{"leaves_as": "Si(g)", "its_unpaired_electrons_in_r²SCAN+rVV10": 2, "energy_eV": {"r²SCAN+rVV10": 5.72, "RPBE": 4.77, "rev-vdW-DF2": 5.21, "HSE06": 5.53}, "methods_on_the_sign": "they agree", "bonds_cut": {"Ge–Si": 3}, "atoms_tried": 8, "largest_move_of_the_rest_Å": 0.72}, {"leaves_as": "Ge(g)", "its_unpaired_electrons_in_r²SCAN+rVV10": 2, "energy_eV": {"r²SCAN+rVV10": 5.24, "RPBE": 4.19, "rev-vdW-DF2": 4.74, "HSE06": 4.98}, "methods_on_the_sign": "they agree", "bonds_cut": {"Ge–Ge": 3, "Ge–Si": 1}, "net_bonds_gained_by_the_rest": {"Ge–Si": 1}, "atoms_tried": 8, "largest_move_of_the_rest_Å": 2.6}]}, "the_modified_layer": {"about": "All in r²SCAN+rVV10, as means over each group. For the surface's own atoms, two numbers are the values before and after the modification. Bonds are judged by distance. A back bond joins two of the starting surface's atoms, other than H and terminal groups, and counts as broken once it's 25% longer or another atom has gone into it. ICOHP (more negative for a stronger covalent bond, and not a bond energy) and the bond order ICOBI come from our DFT code's own, still provisional projection, and compare only between bonds of the same elements. Bader's charges are left out where their basins are in doubt. Löwdin's depend on the projection, and show only trends.", "added_atoms": [{"atoms": "2 O, bonded to 2 Si", "height_over_those_Å": 0.68, "Bader_charge_e": -1.68, "Löwdin_charge_e": -0.78, "O–Si": {"length_Å": 1.64, "ICOHP_eV": -8.27, "ICOBI": 0.75}}, {"atoms": "1 O, bonded to 3 Si, with at least one of those over 0.6 Å above it", "height_over_those_Å": -0.43, "Bader_charge_e": -1.75, "Löwdin_charge_e": -0.75, "O–Si": {"length_Å": 1.787, "range_Å": [1.74, 1.84], "ICOHP_eV": -5.78, "ICOBI": 0.53}}, {"atoms": "1 O, bonded to 2 Si, with at least one of those over 0.6 Å above it", "height_over_those_Å": 0.25, "Bader_charge_e": -1.7, "Löwdin_charge_e": -0.79, "O–Si": {"length_Å": 1.638, "ICOHP_eV": -8.42, "ICOBI": 0.77}}], "lowest_and_highest_added_atom_over_the_starting_top_Å": [-1.85, 0.42], "mean_distance_to_the_nearest_like_added_atom_Å": {"O": 2.45}, "the_surface's_atoms": [{"atoms": "3 Si, bonded to 1 O of the added atoms", "rise_Å": 0.02, "Bader_charge_e": [0.15, 0.92], "change_of_Löwdin_charge_e": 0.51, "back_bonds_an_atom": {"before": 4.0, "kept": 3.0, "broken": 1.0}, "kept_back_bonds": {"to": "Ge, Si", "length_Å": [2.4, 2.382], "ICOHP_eV": [-5.2, -5.44], "ICOBI": [0.874, 0.87]}}, {"atoms": "2 Si, bonded to 3 O of the added atoms", "rise_Å": 0.73, "Bader_charge_e": [-0.03, 2.24], "change_of_Löwdin_charge_e": 1.21, "back_bonds_an_atom": {"before": 3.5, "kept": 1.0, "broken": 2.5}, "kept_back_bonds": {"to": "Ge", "length_Å": [2.477, 2.366], "ICOHP_eV": [-4.78, -5.88], "ICOBI": [0.92, 0.955]}}], "broken_back_bonds_in_the_cell": 4}, "levels_eV": {"about": "The edges are the highest filled and lowest empty levels on the mesh, from the vacuum over the top face. The whole slab's are often states of its untreated back, so the upper half's take only levels with a third or more of their weight above about the starting slab's middle, and can jump by 1 eV or more as a level crosses that share. They are a thin slab's, which may be surface states, and aren't the bulk's ionisation energy or electron affinity.", "edges": {"r²SCAN+rVV10": {"before": {"whole_slab": [-5.28, -4.82], "upper_half": [-5.28, -4.82]}, "after": {"whole_slab": [-5.45, -4.64], "upper_half": [-5.45, -4.64]}}, "HSE06": {"before": {"whole_slab": [-5.42, -4.61], "upper_half": [-5.42, -4.61]}, "after": {"whole_slab": [-5.61, -4.43], "upper_half": [-5.61, -4.43]}}}, "rise_of_the_vacuum_level_over_the_held_atoms'_potential": {"r²SCAN+rVV10": 0.22, "RPBE": 0.2, "rev-vdW-DF2": 0.21, "HSE06": 0.24}}, "other_structures": {"others_that_r²SCAN+rVV10_relaxed_to_within_0.01_to_0.2_eV_a_cell": 2, "some_with_other_sites_or_bonds (which needn't be the next lowest)": [{"r²SCAN+rVV10_energy_above_this_one_eV_a_cell": 0.2, "added_atoms": "4 O bonded to 2 Si. Broken bonds of the surface's own: 7. New ones: 5."}, {"r²SCAN+rVV10_energy_above_this_one_eV_a_cell": 0.39, "added_atoms": "1 O bonded to 1 Ge and 1 Si; 1 O bonded to 2 Si; 1 O bonded to 2 Si, with at least one of those over 0.6 Å above it; 1 O bonded to 3 Si, with at least one of those over 0.6 Å above it. Broken bonds of the surface's own: 4."}]}, "structure": {"about": "Relaxed in r²SCAN+rVV10, in Cartesian Å, and without its 40 deepest atoms.", "cell": [[11.067, 0.0, 0.0], [0.0, 11.067, 0.0], [0.0, 0.0, 29.0]], "added": ["O 1.22 0.74 11.96", "O 10.65 10.21 10.86", "O 0.87 2.66 9.95", "O 1.76 0.31 9.69"], "others": ["Ge 3.83 2.46 11.75", "Ge 2.67 8.57 11.62", "Ge 7.90 3.34 11.53", "Ge 8.59 7.90 11.48", "Si 1.16 10.39 11.12", "Si 1.86 1.71 10.78", "Si 10.30 6.39 10.65", "Si 4.99 0.67 10.63", "Si 6.32 4.95 10.58", "Ge 1.41 7.08 10.03", "Si 4.21 9.61 9.97", "Ge 7.05 1.54 9.96", "Ge 4.25 4.10 9.94", "Si 9.58 9.40 9.89", "Si 7.07 6.98 9.84", "Ge 9.46 4.34 9.81", "Ge 2.71 5.51 8.63", "Si 11.01 3.02 8.62", "Ge 8.36 11.03 8.61", "Si 5.60 8.31 8.60", "Si 2.85 10.80 8.46", "Ge 11.00 8.27 8.37", "Ge 5.56 2.75 8.36", "Si 8.17 5.60 8.28", "Si 9.80 1.39 7.31", "Ge 4.19 6.90 7.24", "Ge 6.90 9.71 7.13", "Si 1.35 4.19 7.11", "Ge 4.01 1.36 7.09", "Si 1.41 9.62 7.06", "Si 6.93 4.12 7.00", "Ge 9.63 6.90 6.93"]}, "run_times": ["r²SCAN+rVV10 relaxation of the starting surface in our DFT code, with other functionals' single points (72 atoms): 2,432 s on 16 vCPUs (Intel Xeon).", "r²SCAN+rVV10 relaxations of a gas in our DFT code, with other functionals' single points, 8 runs (1 to 3 atoms): 29 to 800 s each on 8 vCPUs (AMD EPYC).", "relaxations with the treatment undone, on the learned potential PET-MAD-S (1.6): 29 s on 16 vCPUs (AMD EPYC 9755).", "r²SCAN+rVV10 relaxations of the surfaces that products leave behind, in our DFT code, with other functionals' single points, 2 runs (71 to 74 atoms): 6,464 to 13,627 s each on 16 vCPUs (AMD EPYC, Intel Xeon).", "HSE06 single points in our DFT code, from r²SCAN+rVV10's states, 2 runs (71 to 76 atoms): 4,249 to 5,948 s each on 32 vCPUs (AMD EPYC 9755).", "basin hopping on the learned potentials PET-MAD-XS and PET-MAD-S (1.6), 3 runs (76 atoms): 701 to 903 s each on 16 vCPUs (AMD EPYC, Intel Xeon).", "random changes to structures, with no calculation: 6 s on 4 vCPUs (AMD EPYC).", "relaxations with a learned potential, and not DFT, 2 runs (76 atoms): 2 to 23 s each on one shared H100.", "r²SCAN+rVV10 relaxations of a coverage's candidates in our DFT code, with other functionals' single points (76 atoms): 3,470 s on 16 vCPUs (AMD EPYC)."]}